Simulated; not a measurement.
{"formula": "CaTeO3", "space_group": "P2_1", "property": "band gap under pressure", "method": {"name": "r²SCAN, from cells of slightly less and more volume with the shape and atoms relaxed, at 0 K", "program": "dft", "known_error": "In our tests of r²SCAN on nine mostly stiff crystals without moments, the gap's dE/d ln V was on average 1.0 eV from the measured one and its dE/dP 7 meV per GPa, though a soft crystal's error per GPa can be many times that."}, "notes": ["The slopes leave out spin–orbit coupling, which can change them.", "The remaining notes are on the crystal's structure and ground state.", "A real form can lie above another if it is made at high pressure or temperature. DFT can also misrank two forms, as r²SCAN puts rutile above anatase, and hcp Co above bcc.", "The gap in r²SCAN is typically 20 to 30% too narrow, by our tests."], "caution": "The crystal's structure or ground state is in some doubt; see the notes after the results.", "structure": {"cell": {"a": 8.517, "b": 5.684, "c": 11.34, "beta": 110.09}, "sites": [["Ca", "2a", 0.0021, 0, 0.132], ["Ca", "2a", 0.0216, 0.9279, 0.6171], ["Ca", "2a", 0.297, 0.9829, 0.9474], ["Te", "2a", 0.2542, 0.4926, 0.1704], ["Te", "2a", 0.3069, 0.9059, 0.4728], ["Te", "2a", 0.3304, 0.4217, 0.7529], ["O", "2a", 0.0749, 0.395, 0.217], ["O", "2a", 0.1527, 0.2334, 0.7575], ["O", "2a", 0.1531, 0.726, 0.0513], ["O", "2a", 0.1719, 0.1454, 0.4952], ["O", "2a", 0.1821, 0.6733, 0.5157], ["O", "2a", 0.2061, 0.2572, 0.0474], ["O", "2a", 0.2372, 0.6952, 0.7944], ["O", "2a", 0.2397, 0.8764, 0.2997], ["O", "2a", 0.4701, 0.3127, 0.9104]], "relaxed_in": "r²SCAN", "starting_structure": "a calculated one from the Materials Project"}, "values": {"gap_slope_with_pressure_meV_per_GPa": -269, "gap_slope_with_log_volume_eV": 6.75, "least_direct_gap_slope_with_log_volume_eV": 6.71, "hydrostatic_bulk_modulus_GPa": 25.1}, "ground_state": {"method": "r²SCAN", "program": "dft", "energy_above_hull_meV_per_atom": 16, "band_gap_eV": 3.59, "band_gap_with_spin_orbit_eV": 3.58, "magnetic_order": "none"}, "notes_on_the_results": {"notes": ["With 2% less and more volume (steps of 0.02 in ln V), and the shape and atoms relaxed, the pressure changes by +0.54 and −0.46 GPa, which is a bulk modulus of 25.1 GPa. Each 1% of volume changes a by 0.73%, b by 0.10% and c by 0.17%, and the angles too.", "The r²SCAN gap changes by −139 meV when squeezed and by +130 meV when stretched, so dE/d ln V is 6.75 eV and dE/dP is −269.1 meV per GPa.", "The least direct gap changes by −138 meV when squeezed and by +130 meV when stretched, so its dE/d ln V is 6.71 eV and its dE/dP is −267.8 meV per GPa.", "The remaining notes are on the crystal's structure and ground state.", "The crystal lies 16 meV per atom above another structure of this formula, in space group P4_3."]}, "run_times": {"this_property": ["r²SCAN relaxation in a fixed cell, 7 runs (30 atoms, 96 k-points): from 47 s (4 steps) to 1.7 min (6 steps) on 16 vCPUs (AMD EPYC), summing to 9.6 min.", "r²SCAN single point with band energies, 3 runs (30 atoms, 24 k-points): from 24 s (bands at 42 k-points) to 26 s (bands at 32 k-points) on 16 vCPUs (AMD EPYC), summing to 76 s.", "Together these used 2.9 vCPU-hours."]}}